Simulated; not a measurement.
{"formula": "C11H16BNO4", "space_group": "P2_1", "property": "Bader charges", "method": {"name": "r²SCAN+rVV10, with Bader's analysis of the density", "program": "our DFT code", "known_error": "In our tests on over 100 crystals, our DFT code's and VASP's mean charges of an element differed by 0.01 e in the median, and by about 0.3 e at most, in perchlorates, where our DFT code's match a calculation with all the electrons."}, "notes": ["Sites are numbered by element in the order of the structure's list, and are given only where an element's atoms differ by 0.05 e or more.", "A Bader charge is not an oxidation state: in a salt it's usually smaller, and in an alloy it also counts how the atoms share the space.", "Our own script averages the atoms' charges, and gives any maximum of the density on a bond between two like atoms of a non-metal or metalloid to those atoms.", "The remaining notes are on the crystal's structure and ground state.", "In a crystal of molecules, the gap in r²SCAN+rVV10 was typically 35 to 45% narrower than by G₀W₀ in our tests."], "structure": {"cell": {"a": 5.606, "b": 8.918, "c": 11.498, "beta": 92.51}, "sites": [["C", "2a", 0.0022, 0, 0.0548], ["C", "2a", 0.0483, 0.9472, 0.6588], ["C", "2a", 0.0553, 0.8505, 0.563], ["C", "2a", 0.0921, 0.8654, 0.1263], ["C", "2a", 0.129, 0.3478, 0.5221], ["C", "2a", 0.1143, 0.0784, 0.2534], ["C", "2a", 0.1511, 0.5407, 0.3333], ["C", "2a", 0.2369, 0.4773, 0.0104], ["C", "2a", 0.2498, 0.937, 0.2225], ["C", "2a", 0.3246, 0.4424, 0.5123], ["C", "2a", 0.3362, 0.5388, 0.4176], ["H", "2a", 0.058, 0.3053, 0.8377], ["H", "2a", -0.0242, 0.0555, 0.3146], ["H", "2a", 0.0802, 0.2214, 0.1076], ["H", "2a", 0.1323, 0.0311, 0.9911], ["H", "2a", 0.1206, 0.2716, 0.5955], ["H", "2a", 0.1799, 0.6614, 0.8484], ["H", "2a", 0.1621, 0.6144, 0.2587], ["H", "2a", 0.2069, 0.7758, 0.5555], ["H", "2a", 0.1905, 0.7875, 0.0733], ["H", "2a", 0.2263, 0.1696, 0.2872], ["H", "2a", 0.2761, 0.8635, 0.2977], ["H", "2a", 0.4165, 0.0785, 0.8779], ["H", "2a", 0.4241, 0.9659, 0.1898], ["H", "2a", 0.4688, 0.4411, 0.5781], ["H", "2a", 0.49, 0.6114, 0.4096], ["H", "2a", 0.5081, 0.8355, 0.8407], ["B", "2a", 0.2539, 0.9508, 0.7558], ["O", "2a", 0.2515, 0.3628, 0.075], ["O", "2a", 0.2998, 0.0839, 0.8112], ["O", "2a", 0.3723, 0.8203, 0.7832], ["O", "2a", 0.3982, 0.572, -0.0019], ["N", "2a", -0.0068, 0.1272, 0.14]], "relaxed_in": "r²SCAN+rVV10", "starting_structure": "a measured one from the Crystallography Open Database"}, "values": {"mean_charges_e": {"C": 0.12, "H": 0.18, "B": 2.3, "O": -1.37, "N": -1.12}, "charges_of_unlike_sites_e": {"C1": 0.25, "C2": -0.64, "C3": -0.06, "C4": -0.01, "C5": -0.06, "C6": 0.25, "C7": -0.06, "C8": 1.76, "C9": 0.02, "C10": -0.06, "C11": -0.05, "H1": 0.05, "H2": 0.06, "H3": 0.53, "H4": 0.1, "H5": 0.05, "H6": 0.5, "H7": 0.04, "H8": 0.05, "H9": 0.06, "H10": 0.08, "H11": 0.03, "H12": 0.63, "H13": 0.03, "H14": 0.04, "H15": 0.05, "H16": 0.65, "O1": -1.28, "O2": -1.46, "O3": -1.47, "O4": -1.27}, "mean_basin_volumes_Å3": {"C": 9.9, "H": 5.4, "B": 2.0, "O": 17.9, "N": 10.8}}, "ground_state": {"method": "r²SCAN+rVV10", "program": "our DFT code", "energy_above_hull_meV_per_atom": 142, "magnetic_order": "none"}, "notes_on_the_results": {"notes": ["The basins leave out 3% of the cell, where the density is under 0.001 electrons per bohr³.", "The remaining notes are on the crystal's structure and ground state.", "Its volume ends 7% smaller than in the measured structure from which it began. The calculation leaves out thermal and zero-point expansion."]}, "run_times": {"this_property": ["Our DFT code, r²SCAN+rVV10 single point with Bader charges (66 atoms, 72 k-points): 50 s on 16 vCPUs (AMD EPYC)."]}}